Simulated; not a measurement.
{"formula": "Co2VGa", "space_group": "Fm-3m", "property": "relaxed structure and ground state", "method": {"name": "PBE0", "program": "dft", "in_general": "The crystal is relaxed with density functional theory in a plane-wave PAW code, using PBE0, a hybrid functional with a quarter of exact exchange, with spin. DFT starts from a learned potential's guess (PET-MAD or PET-OMat) where that lies near the starting structure, and from the starting structure too where the guess goes far. A few collinear magnetic orders are tried wherever a moment survives, and the relaxation keeps the starting symmetry unless such an order lowers it. All this is at 0 K, for perfectly ordered crystals, without zero-point energy, spin–orbit coupling, a Hubbard U or long-range dispersion forces. Here r²SCAN relaxes each crystal first and searches its magnetic orders. PBE0 then relaxes it again on a coarser k-mesh, and its energy is corrected to the usual mesh by the change that r²SCAN shows between the two. In HSE06, where we tested it, that leaves an error of about 2 meV per atom in an insulator, and up to 20 in a metal. Where both functionals give a crystal no moments and a gap of over 0.15 eV, and r²SCAN shows that the coarser mesh displaces its structure, that is corrected in the same way.", "caveats": ["In a magnetic alloy or element, PBE0 has several states of the d orbitals, and one of lower symmetry may lie below this one. In our tests in HSE06 one did in four of eight such metals, by 0.04 to 0.21 eV per atom.", "The hcp Co that was compared keeps the crystal's symmetry. In our tests in HSE06, a state of its d orbitals with lower symmetry lay up to 0.11 eV per atom below that, though still above fcc Co."]}, "notes": ["In a magnetic alloy or element, PBE0 has several states of the d orbitals, and one of lower symmetry may lie below this one. In our tests in HSE06 one did in four of eight such metals, by 0.04 to 0.21 eV per atom.", "PBE0 began from r²SCAN's result, and ran on a coarser k-mesh. Its energy is corrected to the usual mesh by the change that r²SCAN shows between the two, which in a metal leaves it uncertain by 5 to 20 meV per atom.", "The hcp Co that was compared keeps the crystal's symmetry. In our tests in HSE06, a state of its d orbitals with lower symmetry lay up to 0.11 eV per atom below that, though still above fcc Co."], "values": {"volume_Å3_per_atom": 11.99, "density_g_per_cm3": 8.26, "band_gap_eV": 0.0, "magnetic_order": "ferrimagnetic", "net_spin_moment_μB_per_formula_unit": 2.0, "largest_atomic_spin_moment_μB": 1.57}, "structure": {"cell": {"a": 5.767}, "sites": [["Co", "8c", 0.25, 0.25, 0.25], ["V", "4a", 0, 0, 0], ["Ga", "4b", 0.5, 0.5, 0.5]], "relaxed_in": "PBE0", "starting_structure": "a measured one from the Crystallography Open Database", "before_relaxation": {"space_group": "Fm-3m", "cell": {"a": 5.782}, "sites": [["Co", "8c", 0.25, 0.25, 0.25], ["V", "4a", 0, 0, 0], ["Ga", "4b", 0.5, 0.5, 0.5]]}}, "measured": ["Measured at an unlisted temperature: a = 5.782 Å (Dopovidi Akademii Nauk Ukrains'koi RSR, page 1329, 1962; COD 1524871). The relaxed volume is 0.8% smaller."], "notes_on_the_results": {"notes": ["Relaxed Co₂VGa: space group Fm-3m, 4 atoms in the primitive cell, 11.99 Å³ per atom, 8.26 g/cm³", "Neighbours: Co has 4 Ga at 2.50 Å, 4 V at 2.50 Å and 6 Co at 2.88 Å. V has 8 Co at 2.50 Å and 6 Ga at 2.88 Å. Ga has 8 Co at 2.50 Å and 6 V at 2.88 Å.", "Formation energy: −0.324 eV per atom, from ferromagnetic fcc Co (space group Fm-3m; PBE0 puts this form 130 meV per atom lower than hcp Co), bcc V (space group Im-3m) and α-Ga (space group Cmce).", "Magnetism: ferrimagnetic, with a net moment of 2.00 μB per formula unit (μ₀M = 0.486 T). Spins are opposed in all of the Co–V pairs at 2.50 Å and in none of the Co–Co pairs at 2.88 Å. The moments within atomic spheres, whose radii are about 0.4 of each atom's shortest bond and so grow with it, are Co 1.57, V −0.75 μB. This order is the lowest that a search in r²SCAN found from eight collinear starts. In r²SCAN itself, the best order with opposed spins lies 94 meV per Co above parallel spins.", "r²SCAN had relaxed the crystal to 11.69 Å³ per atom.", "Band gap (PBE0): none, so it is a metal."]}, "run_times": {"this_calculation": ["r²SCAN single point, 17 runs: from 5 s (4 atoms, 6×6×6 k-mesh, spin-polarised) to 91 s (8 atoms, 864 k-points, spin-polarised) on 4 vCPUs (Intel Xeon), summing to 6.2 min.", "r²SCAN single point (16 atoms, 432 k-points, spin-polarised): 21 s on 16 vCPUs (Intel Xeon).", "r²SCAN relaxation (4 atoms, 9×9×9 k-mesh, spin-polarised, 5 steps): 13 s on 4 vCPUs (Intel Xeon).", "r²SCAN relaxation, 6 runs (spin-polarised): from 9 s (4 atoms, 17×17×17 k-mesh, 4 steps) to 29 s (16 atoms, 432 k-points, 5 steps) on 16 vCPUs, summing to 1.7 min.", "r²SCAN single point (4 atoms, 9×9×9 k-mesh, spin-polarised, light settings): 11 s on 4 vCPUs (Intel Xeon).", "PBE0 single point, 5 runs (spin-polarised): from 78 s (4 atoms, 8×8×8 k-mesh) to 5.5 min (8 atoms, 256 k-points) on 16 vCPUs (Intel Xeon), summing to 12 min.", "PBE0 single point, with its SCF unconverged, 2 runs (8 atoms, 256 k-points, spin-polarised): 90 s to 1.8 min each on 16 vCPUs.", "PBE0 relaxation, 3 runs (spin-polarised): from 3.3 min (4 atoms, 8×8×8 k-mesh, 5 steps) to 26 min (8 atoms, 256 k-points, 6 steps) on 16 vCPUs, summing to 34 min.", "Together these used 14 vCPU-hours."]}}